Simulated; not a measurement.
{"material": "amorphous SiO₂/largely crystalline HfO₂ with an oxide layer of 75% Sr and 25% Ga", "family": "dipole layers between amorphous silica and largely crystalline hafnia", "design": {"dopant": "Sr", "codopant": "Ga", "share": 25}, "added_cations_1e14_per_cm2": {"Ga": 1.81, "Sr": 5.44}, "method": "Learned potentials made this structure. NEP89 quenched the two films, and PET-MAD relaxed them, and then, with every mass set to 25 u, melted the middle of the stack at 5000 K, held it at 3200 K for 4.5 ps, cooled it to 1400 K in 9 ps and then to 100 K, and relaxed it. r²SCAN at 500 eV (PAW, Γ point, dipole correction) then relaxed it for up to 12 steps, towards 0.12 eV/Å. Atoms tagged 0 stayed where the potentials put them, and those tagged 2 moved as one body. The undoped stacks' and crystalline oxides' values were calculated beforehand in the DFT code, with the same PAW files. A threshold shift is the vacuum step of a blank, which is the same stack with a layer of HfO₂, less this stack's.", "check_against_measurements": "This method missed its check: for six elements, differences between mean shifts were 0.32 V off, where 0.25 was allowed and predicting no change gives 0.44. That supports a large change's direction, and not its size. The other quantities are unchecked. No measured shift was compared for Ga. Measured with Sr alone, in other stacks: the most negative of five caps of unknown dose (Kirsch et al., Applied Physics Letters, 2008), whose shifts were 0.25 to 0.6 V in size (Sivasubramani et al., VLSI Symposium 2007).", "limits": "There is no silicon channel, gate metal or fixed charge, and the layer was put at the interface by hand. The potentials have no explicit long-range electrostatics. PET-MAD's energies favour large dipoles more than r²SCAN's do, so it probably exaggerates differences between layers. The slab's free faces can set its gap. The melt's height is fixed by an assumed volume for each oxide, which the added thickness mostly repeats.", "note": "This is one small glass. Its step scatters from glass to glass by 0.6 to 1.2 V, depending on the layer, so only the mean of many is a prediction. A state's shares are as the DFT code divides it among the atoms, and another division would give other shares.", "zero_of_the_shifts": "The blank only adds HfO₂ to HfO₂, which should shift nothing, yet its vacuum step lies 0.26 ± 0.05 V from that of the stack with no layer, for an unknown cause. So the zero of these shifts is unsure by about that much, and those from the blank were mostly more negative than the measured ones.", "threshold_shift_of_all_cells_V": {"mean": -0.777, "standard_error": 0.074, "cells": 128, "mean_from_the_stack_with_no_layer": -0.512}, "r2SCAN": {"vacuum_step_hafnia_less_silica_eV": -0.322, "slab_gap_eV": 3.981, "highest_filled_state_shares": {"O": 0.95, "Si": 0.0, "Hf": 0.04, "Sr": 0.0, "Ga": 0.0}, "lowest_empty_state_shares": {"O": 0.67, "Si": 0.28, "Hf": 0.02, "Sr": 0.03, "Ga": 0.0}, "threshold_shift_V": -1.322, "largest_force_left_eV_per_angstrom": 0.092, "dopants": {"Ga": {"effective_coordination_number": 5.29, "oxygen_bond_angstrom": 1.969, "share_of_its_oxygens_on_Si": 0.09, "share_of_its_oxygens_on_Hf": 0.91}, "Sr": {"effective_coordination_number": 5.26, "oxygen_bond_angstrom": 2.553, "share_of_its_oxygens_on_Si": 0.46, "share_of_its_oxygens_on_Hf": 0.73}}, "Si_O_Si_bridges": 42, "oxygens_on_one_Si": 11, "O_O_bonds": 0}, "structure_from_the_learned_potentials": {"cell_angstrom": [10.5, 10.5, 29.0], "elements": "O Si Si O O Si Si O O Si O O Si O O O O O Si O O O O O O O O O Si O O Si O O O Si Si O O O Si O O O Si O O Si O O Si Si Si O Si O O O O Si O O Si Si Si O Si Si O O O O O O Hf O Hf Hf O O O O Hf Hf O Hf O O O O O O Hf Hf O O Hf Hf O O Hf O O Hf Hf O O O O Hf Hf O O Hf O O Hf O O O O O Hf O O Hf O Hf O Hf O O O O Hf O O O Hf O O O O Hf Sr O Sr Ga O O O O Sr Sr O O Sr Sr O O Ga", "tags": "01110100000101101000111101010101000000001111011110100011100101011101100111221122212122111222121122112212222111121121112212121211122222121122112111111111111111111", "positions_angstrom": [[0.079, 10.281, 7.737], [1.275, 1.256, 13.227], [7.832, 5.414, 11.221], [0.739, 3.578, 9.848], [1.404, 2.57, 7.533], [7.088, 4.386, 8.542], [5.028, 10.358, 7.101], [2.867, 2.865, 5.423], [10.083, 4.404, 7.756], [9.795, 4.608, 6.145], [2.537, 8.238, 8.505], [0.567, 1.528, 14.608], [1.362, 2.436, 5.911], [9.079, 5.256, 12.199], [4.953, 0.905, 11.106], [9.0, 10.304, 5.578], [7.772, 6.979, 10.653], [5.268, 10.115, 8.68], [1.043, 3.939, 8.333], [8.203, 4.44, 5.794], [8.75, 9.056, 9.144], [6.416, 5.13, 11.974], [2.929, 1.282, 13.062], [2.471, 7.442, 16.327], [4.459, 1.349, 6.797], [9.219, 8.928, 11.691], [0.972, 0.906, 5.521], [4.523, 8.854, 11.208], [0.024, 10.211, 6.099], [2.035, 4.651, 11.797], [4.045, 9.175, 6.568], [3.948, 1.89, 11.903], [6.815, 3.069, 7.577], [0.403, 8.743, 5.578], [2.076, 5.134, 7.938], [9.358, 0.05, 8.789], [3.682, 5.298, 8.16], [0.218, 3.483, 5.384], [10.279, 6.094, 5.695], [7.656, 1.917, 5.458], [5.611, 4.391, 13.19], [3.177, 8.738, 14.11], [7.808, 4.272, 9.978], [2.903, 2.42, 10.759], [0.621, 7.326, 6.318], [3.745, 5.459, 9.813], [6.599, 3.851, 14.35], [5.32, 9.975, 10.362], [6.863, 9.599, 10.743], [2.228, 7.192, 6.107], [2.272, 8.869, 15.458], [4.264, 2.882, 6.269], [7.805, 0.562, 6.323], [8.265, 0.832, 7.868], [10.429, 9.926, 11.175], [4.722, 3.139, 12.59], [6.6, 5.744, 8.072], [6.435, 10.212, 6.319], [4.238, 3.925, 7.526], [2.61, 5.899, 10.897], [4.31, 6.599, 7.406], [0.825, 8.967, 10.238], [3.308, 7.849, 7.116], [1.572, 3.242, 11.156], [1.146, 7.802, 9.159], [9.862, 0.636, 10.221], [7.058, 3.302, 6.006], [8.062, 8.558, 10.533], [4.676, 5.616, 13.774], [5.545, 3.432, 5.389], [0.199, 7.421, 7.903], [0.693, 2.499, 12.275], [10.227, 5.724, 17.821], [5.934, 8.066, 14.242], [4.305, 3.692, 22.09], [0.423, 3.695, 23.564], [6.015, 5.613, 19.531], [4.49, 7.824, 12.982], [5.72, 5.447, 21.607], [3.191, 5.442, 21.802], [2.865, 0.191, 23.612], [2.875, 6.907, 12.082], [6.969, 1.942, 23.19], [3.393, 7.114, 18.2], [8.442, 5.443, 21.802], [6.97, 8.941, 23.19], [2.542, 1.948, 18.044], [4.503, 0.178, 19.965], [4.594, 3.585, 16.455], [8.114, 7.191, 23.614], [5.674, 3.695, 23.562], [5.718, 1.945, 21.604], [3.554, 3.62, 18.218], [1.72, 8.94, 23.192], [6.956, 8.425, 17.679], [1.886, 3.663, 19.738], [1.72, 5.441, 23.192], [4.306, 7.193, 22.091], [10.101, 8.573, 17.749], [0.519, 5.634, 14.747], [1.719, 1.942, 23.19], [0.424, 0.195, 23.563], [0.756, 10.398, 12.447], [9.557, 3.692, 22.09], [9.556, 7.194, 22.09], [0.423, 7.197, 23.566], [0.469, 1.946, 21.606], [7.134, 10.477, 19.591], [9.997, 0.213, 19.989], [0.103, 6.932, 16.203], [0.796, 5.351, 19.488], [3.192, 8.941, 21.802], [4.856, 3.717, 19.791], [0.846, 1.842, 19.383], [8.115, 0.191, 23.613], [4.969, 5.88, 17.825], [8.481, 7.23, 18.329], [7.199, 2.725, 18.361], [2.864, 7.189, 23.615], [3.191, 1.944, 21.801], [9.751, 3.878, 19.869], [8.441, 8.943, 21.802], [0.481, 8.982, 19.529], [2.866, 3.692, 23.616], [4.316, 8.94, 18.003], [9.555, 0.193, 22.089], [1.826, 10.369, 19.051], [6.555, 2.681, 16.357], [10.15, 2.231, 17.878], [4.305, 0.193, 22.089], [5.673, 0.197, 23.563], [0.471, 5.447, 21.608], [8.442, 1.944, 21.8], [5.673, 7.196, 23.565], [5.898, 8.925, 19.439], [0.47, 8.946, 21.606], [1.797, 7.261, 19.403], [4.533, 7.147, 19.977], [6.97, 5.441, 23.192], [5.72, 8.946, 21.607], [7.09, 7.301, 19.918], [9.768, 7.207, 19.992], [8.116, 3.691, 23.614], [6.044, 1.548, 19.507], [6.518, 6.127, 15.76], [2.703, 10.169, 16.284], [5.757, 9.766, 15.972], [8.849, 3.687, 18.143], [5.144, 1.218, 17.672], [7.348, 1.052, 15.684], [0.674, 8.674, 15.088], [7.65, 5.354, 18.393], [2.824, 4.878, 15.186], [9.79, 0.324, 16.358], [8.69, 7.019, 16.102], [2.41, 5.22, 17.785], [9.379, 3.706, 14.197], [0.306, 6.989, 12.726], [1.271, 6.49, 10.136], [8.268, 3.796, 16.323], [3.402, 0.22, 18.038]]}, "structure_after_r2SCAN": {"cell_angstrom": [10.5, 10.5, 29.0], "elements": "O Si Si O O Si Si O O Si O O Si O O O O O Si O O O O O O O O O Si O O Si O O O Si Si O O O Si O O O Si O O Si O O Si Si Si O Si O O O O Si O O Si Si Si O Si Si O O O O O O Hf O Hf Hf O O O O Hf Hf O Hf O O O O O O Hf Hf O O Hf Hf O O Hf O O Hf Hf O O O O Hf Hf O O Hf O O Hf O O O O O Hf O O Hf O Hf O Hf O O O O Hf O O O Hf O O O O Hf Sr O Sr Ga O O O O Sr Sr O O Sr Sr O O Ga", "tags": "01110100000101101000111101010101000000001111011110100011100101011101100111221122212122111222121122112212222111121121112212121211122222121122112111111111111111111", "positions_angstrom": [[0.079, 10.281, 7.737], [1.313, 1.242, 13.209], [7.912, 5.455, 11.112], [0.756, 3.574, 9.846], [1.404, 2.57, 7.533], [7.134, 4.408, 8.496], [5.028, 10.358, 7.101], [2.867, 2.865, 5.423], [10.083, 4.404, 7.756], [9.795, 4.608, 6.145], [2.537, 8.238, 8.505], [0.576, 1.496, 14.564], [1.362, 2.436, 5.911], [9.134, 5.294, 12.106], [4.824, 0.627, 11.154], [9.0, 10.304, 5.578], [7.816, 7.026, 10.592], [5.268, 10.115, 8.68], [1.043, 3.939, 8.333], [8.203, 4.44, 5.794], [8.774, 9.059, 9.13], [6.447, 5.123, 11.743], [2.961, 1.359, 13.087], [2.751, 7.424, 16.059], [4.459, 1.349, 6.797], [9.245, 8.987, 11.691], [0.972, 0.906, 5.521], [4.771, 8.488, 10.953], [0.024, 10.211, 6.099], [2.168, 4.572, 11.753], [4.045, 9.175, 6.568], [3.951, 1.782, 11.832], [6.815, 3.069, 7.577], [0.403, 8.743, 5.578], [2.076, 5.134, 7.938], [9.358, 0.05, 8.789], [3.682, 5.298, 8.16], [0.218, 3.483, 5.384], [10.279, 6.094, 5.695], [7.656, 1.917, 5.458], [5.73, 4.276, 12.948], [3.765, 8.692, 13.964], [7.949, 4.314, 9.87], [2.901, 2.291, 10.682], [0.621, 7.326, 6.318], [3.772, 5.457, 9.799], [6.777, 3.738, 14.035], [5.368, 9.827, 10.315], [6.943, 9.703, 10.725], [2.228, 7.192, 6.107], [2.63, 8.815, 15.138], [4.264, 2.882, 6.269], [7.805, 0.562, 6.323], [8.265, 0.832, 7.868], [10.471, 9.941, 11.149], [4.85, 3.021, 12.35], [6.622, 5.747, 8.01], [6.435, 10.212, 6.319], [4.238, 3.925, 7.526], [2.639, 5.889, 10.895], [4.31, 6.599, 7.406], [0.826, 8.927, 10.234], [3.308, 7.849, 7.116], [1.633, 3.193, 11.111], [1.156, 7.77, 9.16], [9.898, 0.649, 10.198], [7.058, 3.302, 6.006], [8.097, 8.605, 10.538], [4.748, 5.45, 13.536], [5.545, 3.432, 5.389], [0.199, 7.421, 7.903], [0.74, 2.481, 12.238], [10.547, 5.65, 17.481], [6.355, 7.776, 13.846], [4.663, 3.631, 21.726], [0.781, 3.634, 23.201], [6.354, 5.558, 19.181], [4.787, 7.514, 12.771], [6.078, 5.386, 21.244], [3.549, 5.381, 21.438], [3.223, 0.13, 23.249], [2.875, 6.919, 12.063], [7.326, 1.88, 22.827], [3.748, 7.04, 17.852], [8.8, 5.382, 21.439], [7.327, 8.88, 22.827], [2.831, 1.896, 17.676], [4.848, 0.107, 19.59], [4.828, 3.493, 16.12], [8.472, 7.13, 23.25], [6.032, 3.634, 23.199], [6.076, 1.884, 21.241], [3.841, 3.554, 17.921], [2.078, 8.879, 22.828], [7.354, 8.458, 17.304], [2.22, 3.602, 19.396], [2.077, 5.38, 22.829], [4.664, 7.132, 21.728], [10.47, 8.513, 17.399], [0.78, 5.52, 14.489], [2.077, 1.88, 22.827], [0.782, 0.134, 23.2], [0.87, 10.407, 12.367], [9.914, 3.631, 21.727], [9.914, 7.133, 21.727], [0.781, 7.136, 23.203], [0.827, 1.885, 21.243], [7.476, 10.45, 19.237], [10.343, 0.147, 19.598], [0.487, 6.871, 15.918], [1.133, 5.297, 19.145], [3.55, 8.88, 21.439], [5.196, 3.657, 19.446], [1.151, 1.778, 19.018], [8.473, 0.13, 23.249], [5.322, 5.81, 17.47], [8.829, 7.19, 17.98], [7.496, 2.653, 18.018], [3.222, 7.128, 23.251], [3.549, 1.883, 21.438], [10.083, 3.826, 19.509], [8.799, 8.882, 21.439], [0.866, 8.918, 19.181], [3.223, 3.63, 23.252], [4.661, 8.87, 17.619], [9.913, 0.132, 21.726], [2.194, 10.311, 18.725], [6.736, 2.565, 16.048], [10.423, 2.192, 17.541], [4.662, 0.132, 21.726], [6.031, 0.136, 23.199], [0.828, 5.386, 21.244], [8.799, 1.882, 21.437], [6.031, 7.134, 23.202], [6.253, 8.893, 19.056], [0.828, 8.884, 21.243], [2.156, 7.196, 19.059], [4.89, 7.084, 19.612], [7.328, 5.38, 22.828], [6.078, 8.884, 21.244], [7.43, 7.26, 19.525], [10.121, 7.15, 19.626], [8.473, 3.63, 23.251], [6.355, 1.495, 19.177], [6.926, 5.952, 15.483], [3.002, 10.144, 15.945], [5.978, 9.585, 15.508], [9.136, 3.641, 17.797], [5.446, 1.172, 17.322], [7.498, 0.954, 15.312], [1.082, 8.555, 14.636], [7.997, 5.304, 18.047], [2.946, 4.498, 14.846], [9.735, 0.223, 16.254], [9.07, 6.99, 15.738], [2.726, 5.162, 17.438], [9.57, 3.647, 13.964], [0.335, 7.052, 12.651], [1.287, 6.448, 10.121], [8.441, 3.74, 16.002], [3.728, 0.168, 17.668]]}, "run_times": ["melt and quench of 2 cells with the learned potential PET-MAD, 64 runs (161 atoms): 2,079 to 7,228 s each on 4 vCPUs (AMD EPYC, Intel Xeon).", "r²SCAN relaxation, 128 runs (161 atoms): 100 to 903 s each on 16 vCPUs (AMD EPYC, Intel Xeon).", "HSE06 single point, 4 runs (161 atoms): 386 to 603 s each on 16 vCPUs (AMD EPYC)."]}